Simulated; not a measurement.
{"formula": "MnNiAs4", "space_group": "P2/m", "property": "magnetocrystalline anisotropy and orbital moments", "method": {"name": "r²SCAN with spin–orbit coupling, in the projected form, by second variation, summed by tetrahedra", "program": "dft", "known_error": "On 20 ferromagnetic metals in our tests, given their measured structures and orders, it had the measured easy direction for 16 and the anisotropy constant within a factor of two for 10, but another order can reverse its sign. r²SCAN has no unique form for spins that can tilt. On 60 random magnets with small cells, in the DFT code but with smearing, older PAW data and coarser k-meshes, the spin–orbit part in its multicollinear form, which we trust less, differed from the projected form's by a median of 21%, and had the other sign for 6. In the projected form, second variation came within 10% of self-consistent runs for 56 of the 58 of those that had both."}, "notes": ["These values belong to the calculated collinear order, which may well not be the real one, and another order would have others.", "The anisotropy is for 0 K, and includes the dipolar energy. We haven't tested the orbital moments against measurements.", "An element's sites are numbered as they come in the structure.", "The remaining notes are on the crystal's structure and ground state.", "r²SCAN can give a metal moments that are too large, or that the real one lacks, and can choose the wrong order."], "caution": "The crystal's structure or ground state is in some doubt; see the notes after the results.", "values": {"anisotropy_constant_MJ_per_m3": 0.14, "anisotropy_energy_meV_per_magnetic_atom": 0.088, "easy_axis": "[0.95 0 1]", "hard_axis": "[3 0 −2]", "direction_is_clear_of_the_k_point_error": true, "orbital_moments_μB": {"spins along [0.95 0 1]": {"Mn": 0.023, "Ni": 0.005}, "spins along b": {"Mn": 0.011, "Ni": -0.002}}}, "structure": {"cell": {"a": 4.97, "b": 3.476, "c": 5.971, "beta": 90.11}, "sites": [["Mn", "1a", 0, 0, 0], ["Ni", "1h", 0.5, 0.5, 0.5], ["As", "2m", 0.2002, 0, 0.38], ["As", "2n", 0.315, 0.5, 0.8637]], "relaxed_in": "r²SCAN", "starting_structure": "a calculated one from the Open Quantum Materials Database"}, "ground_state": {"method": "r²SCAN", "program": "dft", "energy_above_hull_meV_per_atom": 27, "magnetic_order": "antiferromagnetic"}, "notes_on_the_results": {"notes": ["In the calculated order, spins are parallel out to 3.48 Å, and opposed in all of the Mn–Mn pairs at 4.97 Å and in all at 5.97 Å. The real crystal's pattern can be another.", "Spin–orbit coupling is added to the collinear state by second variation. In r²SCAN the spin moments within atomic spheres are Mn ±3.05, Ni ±0.03, As1 ±0.06, As2 ±0.09 μB.", "The easiest direction is [0.95 0 1]. Spins along b cost 0.088 meV per magnetic atom more, and along [3 0 −2], the hardest, 0.289. The barrier between the first two is K = 0.137 MJ/m³, to within about 0.017 from the k-points and how they are summed.", "In meV per magnetic atom, the energy along b less that along [0.95 0 1] is made of +0.123 from spin–orbit coupling in second variation with smearing, +0.004 from removing the smearing and −0.039 from the dipolar fields between the atoms (without a sample's shape). Half the change in each element's spin–orbit energy is Mn +0.033, Ni +0.023, As +0.068. That splits what two elements cause together equally between them, and would add up to the first part if second order were exact.", "Orbital moments are means over a site's atoms, projected on orthogonalised (Löwdin) atomic orbitals, in second variation, and positive where parallel to the atom's spin.", "The dipolar part is summed over the spin density of the run without spin–orbit coupling. It leaves out each atom's field on itself, taking an atom to be all the points that lie nearest to it.", "In its projected form, r²SCAN sees the spin density only along the direction that is being tested, so a tilt of the spins away from that direction has no exchange field.", "The finest k-mesh has 1,440 points. The directions' energies are summed on it by tetrahedra, which have no smearing but converge more slowly with the k-mesh. The density, the spin and orbital moments and the elements' shares have a Gaussian smearing of 0.1 eV. The PAW data and the cutoff, of 528 eV, are the defaults of the DFT code.", "The remaining notes are on the crystal's structure and ground state.", "The crystal's relaxation moved far from the starting structure."]}, "run_times": {"this_property": ["r²SCAN single point (12 atoms, 180 k-points, spin-polarised): 15 s on 8 vCPUs (Intel Xeon).", "NumPy and SciPy, dipolar sum over the spin density: 3 s on 8 vCPUs (Intel Xeon).", "r²SCAN single point with force-theorem magnetic anisotropy, continued from the converged state (12 atoms, 180 k-points, 1,440-point k-mesh for the non-self-consistent bands, spin-polarised): 3.3 min on 8 vCPUs (Intel Xeon).", "Together these used 29 vCPU-minutes."]}}